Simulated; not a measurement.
{"formula": "Sr2EuReO6", "space_group": "P2_1/c", "property": "relaxed structure and formation energy", "method": {"name": "r²SCAN", "program": "dft", "known_error": "On oxides and halides in our tests, it missed measured formation enthalpies by 0.07 eV per atom and volumes by 1% on average. Its competing phases and elements may have used any of our builds. Put on one zero, their energies agreed within 0.13 meV per atom in nine of ten, but about one magnetic run in fifty ended in another state."}, "notes": ["A learned potential took the relaxation's first steps, and DFT finished it. No distortion of lower symmetry was looked for, except any that an order of spins or orbitals brings, so the crystal may be unstable against one.", "The values with spin–orbit coupling rest on a further run, with no atom moved and the spins started along c. All the others leave it out.", "The hull is built from a list of measured and predicted phases of these elements, in the same method. Most of those were relaxed by a learned potential and then loosely by DFT, which in a few left the potential's cell as it was.", "In our tests the cohesive energies of 22 transition metals missed by 0.4 eV per atom on average, and a compound carries its elements' errors in proportion.", "The states at the Fermi level are averaged over about 0.1 eV.", "A label such as O1 counts that element's sites, in the structure's order.", "r²SCAN can make the volume of a compound of divalent Eu 5% too small. It also binds trivalent Eu too weakly, by about 0.6 eV for each Eu atom beyond its usual error, in our test against measurement.", "The magnetic orders were compared without spin–orbit coupling, which is strong on Re, and can change which is lowest.", "r²SCAN can give a metal moments that are too large, or that the real one lacks, and can choose the wrong order."], "caution": "Some of these results are doubtful; see the notes after them.", "values": {"formation_energy_eV_per_atom": -2.74, "energy_above_hull_meV_per_atom": 5, "cohesive_energy_eV_per_atom": 5.78, "band_gap_eV": 0.0, "states_at_fermi_level_per_eV_per_atom": 0.42, "unenhanced_sommerfeld_coefficient_mJ_per_K2_per_mol_of_atoms": 0.99, "density_g_per_cm3": 7.07, "volume_Å3_per_atom": 14.32, "magnetic_order": "ferromagnetic", "kind_of_order_is_decided_in_this_method": true, "net_moment_μB_per_formula_unit": 8.0, "formation_energy_with_spin_orbit_eV_per_atom": -2.742, "band_gap_with_spin_orbit_eV": 0.0, "states_at_fermi_level_with_spin_orbit_per_eV_per_atom": 0.47, "dimensions_of_bonding": 3, "is_polar": false, "nearest_neighbours_Å": {"Re–O": 1.93, "Eu–O": 2.34, "Sr–O": 2.51}, "neighbours": {"Sr": "8 O at 2.51 to 2.95 Å [2 more O at 3.38 to 3.46 Å]", "Eu": "6 O at 2.34 Å [EuO₆ octahedron, angles 87 to 93°]", "Re": "6 O (2 at 1.93, 2 at 1.94 and 2 at 1.97 Å) [ReO₆ octahedron]", "O1": "1 Re at 1.94 Å, 1 Eu at 2.34 Å and 2 Sr at 2.51 and 2.61 Å", "O2": "1 Re at 1.93 Å, 1 Eu at 2.34 Å and 3 Sr (1 at 2.54, 1 at 2.79 and 1 at 2.95 Å)", "O3": "1 Re at 1.97 Å, 1 Eu at 2.34 Å and 3 Sr (1 at 2.53, 1 at 2.76 and 1 at 2.94 Å)"}, "shortest_distances_of_other_pairs_Å": {"Sr–Re": 3.41, "Sr–Eu": 3.41}, "lowest_mixture_of_other_formulas": [{"formula": "Sr11Re4O24", "space_group": "I4_1/a", "share_of_atoms": 0.709, "formation_energy_eV_per_atom": -2.702, "structure_is_from": "the Materials Project"}, {"formula": "Eu3O4", "space_group": "Pnma", "share_of_atoms": 0.167, "formation_energy_eV_per_atom": -3.175, "structure_is_from": "the Materials Project"}, {"formula": "Eu5Re2O12", "space_group": "C2/m", "share_of_atoms": 0.108, "formation_energy_eV_per_atom": -2.766, "structure_is_by_analogy": true}, {"formula": "Re", "share_of_atoms": 0.016}], "energy_above_that_mixture_meV_per_atom": 5}, "structure": {"cell": {"a": 5.814, "b": 5.94, "c": 10.077, "beta": 124.63}, "sites": [["Sr", "4e", 0.2617, 0.0449, 0.7503], ["Eu", "2a", 0, 0, 0], ["Re", "2d", 0.5, 0, 0.5], ["O", "4e", 0.1878, 0.0284, 0.2752], ["O", "4e", 0.2761, 0.6857, 0.0425], ["O", "4e", 0.3686, 0.2302, 0.0514]], "relaxed_in": "r²SCAN", "before_relaxation": {"source": "a guess, made by putting other elements into another crystal's structure, and relaxing or resizing it with learned potentials", "space_group": "P2_1/c", "cell": {"a": 5.84, "b": 5.945, "c": 10.108, "beta": 124.91}, "sites": [["Sr", "4e", 0.2608, 0.0433, 0.7499], ["Eu", "2a", 0, 0, 0], ["Re", "2d", 0.5, 0, 0.5], ["O", "4e", 0.1863, 0.0284, 0.2737], ["O", "4e", 0.2728, 0.688, 0.0429], ["O", "4e", 0.3656, 0.2315, 0.0495]]}}, "notes_on_the_results": {"notes": ["Through its 8 O, Sr shares faces with 1 Eu and 1 Re, edges with 4 Sr, 2 Eu and 2 Re, and corners with 6 Sr, 1 Eu and 1 Re. Through its 6 O, Eu shares faces with 2 Sr, edges with 4 Sr, and corners with 2 Sr and 6 Re. Through its 6 O, Re shares faces with 2 Sr, edges with 4 Sr, and corners with 2 Sr and 6 Eu.", "The formation energy is relative to fcc Sr (ferromagnetic in r²SCAN, unlike the real metal; the moments lower that metal by about 8 meV per Sr atom), distorted bcc Eu (antiferromagnetic in r²SCAN), hcp Re and O₂ molecules.", "Learned potentials relaxed some other structures of this formula and put them higher, and DFT didn't calculate them. The nearest is in space group Fm-3m, and is estimated to lie about 75 meV per atom higher.", "The relaxed crystal is itself among the listed phases, one built by analogy with a form of Sr₂CaReO₆.", "Its Eu has a moment of about 6 μB, which marks it as trivalent, or nearly so. The real trivalent ion has no moment in its ground state, since its orbital moment, which is left out here, cancels its spin. r²SCAN also puts its one empty majority-spin 4f level at or just above the Fermi level, which closes any real gap or makes it far too narrow.", "It has no gap, as the valence and conduction bands overlap, by at least 0.23 eV. r²SCAN puts europium's filled 4f states too high, which often closes a gap, and then makes its magnetic order unreliable. In that functional the crystal's electrons nearly fill whole bands, so the real one may well be a semiconductor."]}, "run_times": {"relaxation_and_ground_state": ["The learned potential PET-OMat, first guess at the structure, which DFT may not use (20 atoms): 8 s on 4 vCPUs (Intel Xeon).", "r²SCAN single point (20 atoms, 36 k-points, spin-polarised): 58 s on 4 vCPUs (Intel Xeon).", "r²SCAN single point, 27 runs (spin-polarised): from 7 s (20 atoms, 96 k-points, light settings) to 3.7 min (40 atoms, 192 k-points) on 16 vCPUs, summing to 23 min.", "r²SCAN relaxation, 3 runs (spin-polarised): from 54 s (20 atoms, 140 k-points, 7 steps) to 3.2 min (40 atoms, 80 k-points, 8 steps) on 16 vCPUs (Intel Xeon), summing to 6.4 min.", "r²SCAN single point with band energies, 2 runs (20 atoms, 384 k-points, spin-polarised): 1.8 min (bands at 26 k-points) and 2.2 min (bands at 241 k-points) on 16 vCPUs (Intel Xeon).", "r²SCAN single point with density of states (20 atoms, 64 k-points, 512-point k-mesh for the density of states, spin-polarised): 30 s on 16 vCPUs (Intel Xeon).", "r²SCAN+SOC single point with density of states (20 atoms, 64 k-points, 512-point k-mesh for the density of states): 2.7 min on 16 vCPUs (Intel Xeon).", "Together these used 10 vCPU-hours."]}}